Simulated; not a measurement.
{"formula": "LuNiAl", "space_group": "P-62m", "property": "electric field gradients and quadrupole couplings", "method": {"name": "r²SCAN", "program": "dft", "known_error": "In our tests on 74 crystals, 83 quadrupole couplings of various elements lay typically 10% from the measured ones, and within 25% four times in five, though small ones can be far off."}, "notes": ["Spin–orbit coupling is left out, which can move the gradients at and beside Lu. In our tests it moved some heavy elements' by next to nothing, and Bi's in Bi₂Se₃ by over half.", "The remaining notes are on the crystal's structure and ground state.", "A real form can lie above another if it is made at high pressure or temperature. DFT can also misrank two forms, as r²SCAN puts rutile above anatase, and hcp Co above bcc."], "caution": "Some of these results are doubtful; see the notes after them.", "structure": {"cell": {"a": 6.859, "c": 3.752}, "sites": [["Lu", "3f", 0.4158, 0, 0], ["Ni", "1a", 0, 0, 0], ["Ni", "2d", "1/3", "2/3", 0.5], ["Al", "3g", 0.761, 0, 0.5]], "relaxed_in": "r²SCAN", "starting_structure": "a calculated one from the Materials Project"}, "values": {"sites": null}, "ground_state": {"method": "r²SCAN", "program": "dft", "energy_above_hull_meV_per_atom": 11, "magnetic_order": "none"}, "notes_on_the_results": {"notes": ["The gradients are for atoms at rest. Vzz is the tensor's principal value of largest size, in 10²¹ V/m², and η its asymmetry. C_Q is the size of eQVzz/h, for ²⁷Al, which has spin 5/2 and Q = +146.6 mb (Stone, IAEA, INDC(NDS)-0833, 2021). A site's number counts its element's sites in the structure's order. None is given as a value, since a gradient at Al didn't settle.", "The gradient at Al didn't settle, since its Vzz of about +0.22 changes by 0.10 on a coarser mesh of k-points.", "Vzz at other sites: Lu −3.67, Ni1 +1.72, Ni2 +5.78. Vzz at Ni1 is unsure, since it changes much with the k-points.", "At another element's site that isn't called unsure, a coarser mesh of k-points may change the gradient by up to a quarter, or by 0.04 × 10²¹ V/m² where it is small.", "The remaining notes are on the crystal's structure and ground state.", "The crystal lies 11 meV per atom above another structure of this formula, one built by analogy with a form of LuNiGa, in space group Pnma."]}, "run_times": {"this_property": ["r²SCAN single point with electric field gradients (9 atoms, 3,168 k-points): 31 s on 16 vCPUs (AMD EPYC).", "r²SCAN single point with electric field gradients (9 atoms, 1,700 k-points): 51 s on 4 vCPUs (AMD EPYC).", "Together these used 12 vCPU-minutes."]}}